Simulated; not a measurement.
{"what": "Modifying a surface, as before an etch: N replaced by 3 Cl, on bare GaN(10-10)", "coverage": "3 exchanges in the cell, which is 3.0 per nm², or 1/2 for each (1×1) cell of the unreconstructed face", "series": "The coverage changes, through 1, 2, 3 and 4 in the cell.", "method": "Plane-wave PAW DFT in our DFT code, with a smooth cutoff centred on 570 eV, a Γ-centred 2×2 mesh, a dipole correction, and Gaussian smearing of 0.02 eV, extrapolated to zero. Slabs and gases were relaxed in r²SCAN+rVV10. RPBE, rev-vdW-DF2 and HSE06 are single points on the r²SCAN+rVV10 structures and lattice, and of those only rev-vdW-DF2 has dispersion. The cell keeps the untreated lattice, so a modified layer can be strained. Energies have no zero-point, thermal or spin–orbit terms, and none is a barrier. Each slab's energy had a search for lower electronic states, spin-polarised ones included (a lighter one in HSE06). Each gas is the lowest of a few shapes, in each functional's own lowest spin, which needn't be the measured ground state.", "starting_surface": "Ga₄₈N₄₈, over 98.6 Å². The slab was cut from the bulk crystal, with 4 bilayers and a bare, relaxed back. The lowest 2 are held.", "search": "Basin hopping with short anneals, on the learned potentials PET-MAD-XS and PET-MAD-S (1.6), which have no spin, tried 12,091 structures, with the added atoms on the surface, in its bonds and beneath it. From the lowest, 200 more were tried on another learned potential. The lowest structures on like materials, at a lower coverage (repeated at other sites), at a neighbouring coverage (after a further search) and with other added elements were also tried here, first on a learned potential. The surface's own atoms could move, but none was added or lost beyond the exchange, which fixes only the net composition. A structure didn't count if a molecule had come off, if two like added atoms had bonded, if one lay among the held atoms, or if it stood over 6 Å above the starting top. DFT calculated 20 of them and relaxed 17, with PET-MAD-S choosing the optimiser's steps. The lowest in this cell needn't be the real surface's form, nor one that it can reach.", "known_errors": "This surface's values haven't been checked against measurements. On elemental metals, r²SCAN+rVV10 overbound 14 measured adatoms by a mean 12% of their bonds (0.41 eV), and RPBE erred by 5%. Against nine measured enthalpies of reactions among main-group gases, the bare electronic energies were off by a mean 2% (0.16 eV) in r²SCAN+rVV10, 8% in RPBE, 5% in rev-vdW-DF2 and 2% in HSE06. Against four of tungsten's fluorides, which also lack spin–orbit coupling, r²SCAN+rVV10 overbound by a mean 7% (0.9 eV). Removal energies haven't been checked against measurements, and aren't etch rates. They can jump by several eV between coverages, with how well the hole heals. Of about 1,600 whose remaining atoms another calculation also reached, a fifth were over 10% lower with the rest in its lowest known form. RPBE's removal energies can be far below the others'. In one test each on Si, TiN and HfO₂, relaxing the slabs in RPBE at its own volume raised them by 1, 5 and 19% (up to 0.65 eV), which closed under a fifth of that difference. A second search, twice as hard and from another seed, ended over 0.05 eV a cell above or below the first in 3 of 78 plain overlayers, and in 33 of 76 rebuilt layers. Those 33 differed by a median 3% of the mean reaction energy (0.04 eV), and four by over 10%. On the same structures and one k-point, VASP differed from our DFT code by a mean 0.7% in both 173 reaction energies (0.01 eV) and 100 removal energies (0.03 eV). Lower structures can still have been missed. A rebuilt layer's shift of levels depends on the structure that its search ended in, which all the methods share. In 76 such layers a second search moved it by a mean 22% (0.24 eV) in r²SCAN+rVV10, and by up to 2 eV, with a change of sign. It moved 78 plain overlayers' shifts by a mean 4%, and seven of those by 0.05 to 0.5 eV.", "lowest_structure_in_r²SCAN+rVV10": "Back bonds broken in the cell, besides those of the atoms that were exchanged: 2. Added atoms that lie beneath a neighbour: 0. Atoms other than H, N, O, S and halogens that lie over 1.2 Å from the starting places that they best match: 2 Ga (up to 4.3 Å; 2 lifted by over 1.5 Å, and at most 2.3). New bonds among the surface's own atoms: 2 Ga–N.", "reaction_energies_eV (negative is downhill)": [{"reaction": "N(surface) + 3 HCl(g) → 3 Cl(surface) + NH₃(g)", "mean_from_the_starting_surface": {"r²SCAN+rVV10": -3.88, "RPBE": -2.74, "rev-vdW-DF2": -3.49, "HSE06": -3.38}, "methods_on_its_sign": "they agree", "mean_from_2_to_3_in_the_cell": {"r²SCAN+rVV10": -2.88, "RPBE": -1.9, "rev-vdW-DF2": -2.65, "HSE06": -2.38}}, {"reaction": "N(surface) + 3/2 Cl₂(g) → 3 Cl(surface) + 1/2 N₂(g)", "mean_from_the_starting_surface": {"r²SCAN+rVV10": -5.76, "RPBE": -4.66, "rev-vdW-DF2": -5.23, "HSE06": -5.21}, "methods_on_its_sign": "they agree"}], "taking_off_an_atom": {"about": "The energy to take one atom of the surface into the gas, alone or with ligands from within 5 Å. PET-MAD-S ranked up to 12 unlike atoms that have enough within that reach, mostly with only their own and the nearest others, and DFT relaxed what the easiest of those left behind. That had no further search, so each value is an upper bound on its reaction's energy in this cell. A lone atom was taken from a modified site. Bonds and moves are net changes, since a like atom can drop into the hole. Only these products were tried.", "from_this_surface": [{"leaves_as": "GaCl₃(g)", "its_unpaired_electrons_in_r²SCAN+rVV10": 0, "energy_eV": {"r²SCAN+rVV10": 3.17, "RPBE": 1.4, "rev-vdW-DF2": 2.75, "HSE06": 2.29}, "methods_on_the_sign": "they agree", "bonds_cut": {"Ga–N": 1, "Ga–Cl": 2}, "net_bonds_gained_by_the_rest": {"Ga–Cl": 1}, "its_ligands": "It had 3 of its 3 ligands already.", "atoms_tried": 9, "largest_move_of_the_rest_Å": 1.12}]}, "the_modified_layer": {"about": "All in r²SCAN+rVV10, as means over each group. For the surface's own atoms, two numbers are the values before and after the modification. Bonds are judged by distance. A back bond joins two of the starting surface's atoms, other than H and terminal groups, and counts as broken once it's 25% longer or another atom has gone into it. ICOHP (more negative for a stronger covalent bond, and not a bond energy) and the bond order ICOBI come from our DFT code's own, still provisional projection, and compare only between bonds of the same elements. Bader's charges are left out where their basins are in doubt. Löwdin's depend on the projection, and show only trends.", "added_atoms": [{"atoms": "6 Cl, bonded to 2 Ga", "height_over_those_Å": 1.29, "Bader_charge_e": -0.59, "Löwdin_charge_e": -0.08, "Cl–Ga": {"length_Å": 2.312, "range_Å": [2.25, 2.38], "ICOHP_eV": -4.63, "ICOBI": 0.57}}, {"atoms": "3 Cl, bonded to 1 Ga", "height_over_those_Å": 1.47, "Bader_charge_e": -0.57, "Löwdin_charge_e": -0.21, "Cl–Ga": {"length_Å": 2.155, "range_Å": [2.11, 2.22], "ICOHP_eV": -6.87, "ICOBI": 0.88}}], "lowest_and_highest_added_atom_over_the_starting_top_Å": [-0.65, 3.46], "mean_distance_to_the_nearest_like_added_atom_Å": {"Cl": 3.32}, "the_surface's_atoms": [{"atoms": "7 Ga, bonded to 1 Cl of the added atoms", "rise_Å": 0.03, "Bader_charge_e": [1.62, 1.66], "change_of_Löwdin_charge_e": -0.07, "back_bonds_an_atom": {"before": 3.6, "kept": 3.0, "lost_in_the_exchange": 0.6}, "kept_back_bonds": {"to": "N", "length_Å": [1.909, 1.907], "ICOHP_eV": [-6.14, -6.06], "ICOBI": [0.744, 0.715]}}, {"atoms": "1 Ga, bonded to 2 Cl of the added atoms", "rise_Å": -0.16, "Bader_charge_e": [1.68, 1.65], "change_of_Löwdin_charge_e": -0.11, "back_bonds_an_atom": {"before": 4.0, "kept": 2.0, "lost_in_the_exchange": 2.0}, "kept_back_bonds": {"to": "N", "length_Å": [1.987, 1.888], "ICOHP_eV": [-4.98, -6.17], "ICOBI": [0.573, 0.742]}}, {"atoms": "2 lifted Ga, bonded to 3 Cl of the added atoms", "rise_Å": 2.21, "Bader_charge_e": [1.55, 1.66], "change_of_Löwdin_charge_e": -0.17, "back_bonds_an_atom": {"before": 3.0, "kept": 0.0, "broken": 1.0, "lost_in_the_exchange": 2.0, "new": {"N": 1.0}}}], "broken_back_bonds_in_the_cell": 2}, "levels_eV": {"about": "The edges are the highest filled and lowest empty levels on the mesh, from the vacuum over the top face. The whole slab's are often states of its untreated back, so the upper half's take only levels with a third or more of their weight above about the starting slab's middle, and can jump by 1 eV or more as a level crosses that share. They are a thin slab's, which may be surface states, and aren't the bulk's ionisation energy or electron affinity.", "edges": {"r²SCAN+rVV10": {"before": {"whole_slab": [-5.87, -3.91], "upper_half": [-5.87, -3.91]}, "after": {"whole_slab": [-6.27, -4.75], "upper_half": [-6.27, -3.75]}}, "HSE06": {"before": {"whole_slab": [-6.27, -3.46], "upper_half": [-6.27, -3.46]}, "after": {"whole_slab": [-6.84, -4.46], "upper_half": [-6.84, -3.45]}}}, "rise_of_the_vacuum_level_over_the_held_atoms'_potential": {"r²SCAN+rVV10": 1.01, "RPBE": 1.05, "rev-vdW-DF2": 0.91, "HSE06": 1.17}}, "other_structures": {"others_that_r²SCAN+rVV10_relaxed_to_within_0.01_to_0.2_eV_a_cell": 5, "some_with_other_sites_or_bonds (which needn't be the next lowest)": [{"r²SCAN+rVV10_energy_above_this_one_eV_a_cell": 0.15, "added_atoms": "6 Cl bonded to 1 Ga; 3 Cl bonded to 3 Ga. Broken bonds of the surface's own: 0."}]}, "structure": {"about": "Relaxed in r²SCAN+rVV10, in Cartesian Å, and without its 48 deepest atoms.", "cell": [[10.845, 0.0, 0.0], [-4.937, 9.095, 0.0], [0.0, 0.0, 29.0]], "added": ["Cl 3.40 6.85 14.59", "Cl -4.67 9.07 14.38", "Cl 2.62 2.40 13.88", "Cl -1.55 7.82 13.33", "Cl 6.31 5.82 13.27", "Cl 8.13 0.78 13.23", "Cl 2.00 6.33 11.62", "Cl -0.83 4.77 11.62", "Cl 1.81 3.33 10.48"], "others": ["Ga 4.56 7.94 13.16", "Ga 1.99 0.57 13.04", "N 4.87 7.76 11.28", "N 1.73 0.16 11.20", "Ga 5.74 6.00 11.13", "N 4.51 1.62 11.12", "N 7.23 3.18 11.12", "Ga -2.29 7.56 11.09", "Ga 8.19 1.63 11.07", "Ga 5.43 0.09 10.89", "Ga 5.51 3.06 10.39", "Ga -0.02 0.08 10.33", "Ga 2.91 1.37 10.26", "N -3.36 6.27 10.24", "N 9.84 1.63 10.22", "N 4.73 4.77 10.22", "Ga 3.28 7.69 10.22", "Ga 8.14 4.46 10.21", "N 7.15 0.16 10.20", "N -0.60 7.75 10.19", "Ga 0.29 6.08 10.18", "Ga 9.61 2.26 8.48", "Ga 4.38 5.27 8.47", "N -4.63 8.53 8.46", "N 3.44 7.02 8.43", "N 0.63 5.51 8.41", "N -2.16 4.00 8.41", "N 5.87 2.47 8.40", "Ga 7.13 6.82 8.39", "N 3.07 0.95 8.38", "Ga 6.83 0.80 8.36", "Ga -0.92 8.34 8.32", "Ga 1.54 3.81 8.27", "Ga 6.95 3.79 7.50", "Ga 4.20 2.29 7.50", "Ga 4.53 8.36 7.50", "Ga 1.36 0.75 7.50", "Ga 1.75 6.86 7.49", "Ga -1.11 5.31 7.48", "N 0.45 2.47 7.48", "N 3.26 4.00 7.48", "N 0.79 8.54 7.47", "N -2.01 7.02 7.47", "N 6.05 5.51 7.46", "N 8.53 0.96 7.46"]}, "run_times": ["r²SCAN+rVV10 relaxation of the starting surface in our DFT code, with other functionals' single points (96 atoms): 776 s on 16 vCPUs (AMD EPYC).", "r²SCAN+rVV10 relaxations of a gas in our DFT code, with other functionals' single points, 5 runs (2 to 4 atoms): 56 to 291 s each on 8 vCPUs (AMD EPYC).", "relaxations with the treatment undone, on the learned potential PET-MAD-S (1.6): 149 s on 16 vCPUs (AMD EPYC).", "HSE06 single points in our DFT code, from r²SCAN+rVV10's states, 2 runs (96 to 102 atoms): 29 to 64 s each on one H100.", "basin hopping on the learned potentials PET-MAD-XS and PET-MAD-S (1.6), 3 runs (102 atoms): 1,687 to 1,985 s each on 16 vCPUs (AMD EPYC, Intel Xeon).", "random changes to structures, with no calculation: 9 s on 4 vCPUs (AMD EPYC).", "relaxations with a learned potential, and not DFT, 5 runs (102 atoms): 2 to 22 s each on one shared H100.", "r²SCAN+rVV10 relaxations of a coverage's candidates in our DFT code, with other functionals' single points (102 atoms): 2,091 s on 16 vCPUs (AMD EPYC).", "r²SCAN+rVV10 relaxations of the surfaces that products leave behind, in our DFT code, with other functionals' single points (98 atoms): 466 s on 16 vCPUs (AMD EPYC)."]}